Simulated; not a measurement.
{"formula": "CdSb2", "space_group": "I4_122", "property": "second-order optical susceptibility", "method": {"name": "the symmetry of the structure as r²SCAN+rVV10 relaxed it, within 0.03 Å", "program": "dft", "known_error": "It is exact for that structure, but the relaxation can lose a weak distortion, and can't find one that the starting structure's symmetry forbids."}, "notes": ["It is zero at low frequency, since the point group allows only d₁₄ = −d₂₅, which Kleinman's symmetry forbids there. At higher frequencies d₁₄ needn't be zero.", "The values leave out spin–orbit coupling."], "caution": "The crystal's structure or ground state is in some doubt; see the notes after the results.", "structure": {"cell": {"a": 8.652, "c": 5.04}, "sites": [["Cd", "4a", 0, 0, 0], ["Sb", "8f", 0.4569, 0.25, 0.125]], "relaxed_in": "r²SCAN+rVV10", "starting_structure": "a calculated one from the Alexandria database"}, "values": {"powder_d_pm_per_V": 0.0, "largest_d_with_pump_and_harmonic_polarised_alike_pm_per_V": 0.0}, "ground_state": {"method": "r²SCAN+rVV10", "program": "dft", "energy_above_hull_meV_per_atom": 20, "magnetic_order": "none"}, "notes_on_the_results": {"notes": ["The remaining notes are on the crystal's structure and ground state.", "In r²SCAN+rVV10, a gap as narrow as this crystal's is often half the real one, or less."]}}